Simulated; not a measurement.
{"formula": "CdSnGeO5", "space_group": "C2/c", "property": "Mössbauer parameters", "of": {"nucleus": "119Sn"}, "method": {"name": "r²SCAN", "program": "dft", "known_error": "In our tests its isomer shifts missed 27 measured ones by 0.12 mm/s on average, and its splittings were typically a quarter off, and too large for tin(II)."}, "notes": ["The parameters are for atoms at rest. Velocities are for the γ ray of 23.87 keV. The splitting has the sign of eQVzz, for the excited level's tabulated quadrupole moment Q of −132 mb (Stone, IAEA, INDC(NDS)-0833, 2021).", "The isomer shift is against CaSnO₃ or SnO₂, from the density at the nucleus by a straight line that is fitted to the measured shifts of 27 sites. How well it ranks similar crystals hasn't been tested.", "Spin–orbit coupling is left out, which can move the gradients at and beside Sn. In our tests it moved some heavy elements' by next to nothing, and Bi's in Bi₂Se₃ by over half.", "The remaining notes are on the crystal's structure and ground state.", "The gap of an oxide of Zn, Cd, In or tetravalent Sn in r²SCAN is often half the real one."], "values": {"sites": {"Sn": {"isomer_shift_mm_per_s": 0.03, "quadrupole_splitting_mm_per_s": 0.96, "Vzz_1e21_V_per_m2": -11.5, "asymmetry": 0.25, "Vzz_axis": "towards a neighbouring O"}}}, "structure": {"cell": {"a": 6.799, "b": 8.938, "c": 7.343, "beta": 114}, "sites": [["Cd", "4e", 0, 0.3319, 0.25], ["Sn", "4a", 0, 0, 0], ["Ge", "4e", 0, 0.6781, 0.25], ["O", "4e", 0, 0.0883, 0.25], ["O", "8f", 0.1142, 0.2096, 0.6226], ["O", "8f", 0.1783, 0.4483, 0.9204]], "relaxed_in": "r²SCAN", "starting_structure": "a calculated one from the Alexandria database"}, "ground_state": {"method": "r²SCAN", "program": "dft", "energy_above_hull_meV_per_atom": 4, "magnetic_order": "none"}, "notes_on_the_results": {"notes": ["By Löwdin's projections, Sn's valence shell holds 0.80 s and 1.47 p electrons, of which the p orbital along the axis of Vzz holds 0.50 electrons, and the two across it 0.49 each on average. These counts move charge from anions to cations, so they compare only between sites with like neighbours, and to about 0.03 electron. In our tests an imbalance of under 0.2 electron followed the gradient poorly. In a few test crystals an s electron was worth about +3.6 mm/s of shift, and a p electron −0.4."]}, "run_times": {"this_property": ["r²SCAN single point with electric field gradients (16 atoms, 245 k-points): 9 s on 16 vCPUs (Intel Xeon).", "r²SCAN single point (16 atoms, 245 k-points): 14 s on 16 vCPUs (Intel Xeon).", "Together these used 6.1 vCPU-minutes."]}}